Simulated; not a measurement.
{"material": "amorphous Si₅₄N₂₅H₂₁ at 2.555 g/cm³", "nominal_atomic_percent": {"H": 21.0, "N": 25.0, "Si": 54.0}, "how_its_cells_were_made": "Learned potentials (NEPs) cooled 6 melts of about 117 atoms (starting temperature 3000 to 3400 K) at 7.5 to 120 K/ps, at the stated density. Of several coolings of each, the amorphous one of lowest energy was annealed by the learned potential PET-MAD. The amorphous ones were 6 from NEP89. VASP, in r²SCAN+rVV10 without spin, then relaxed each glass's atoms at 0 K. Springs hindered gas molecules from forming while it was hot. The density is an input. So fast a quench leaves far more dangling bonds than a real film has, and the composition may really crystallise or unmix.", "cell": "Number 2 of 6. One cell's values scatter about the glass's.", "atoms_in_the_cell": {"H": 24, "N": 30, "Si": 64}, "structure": {"method": "A learned potential's quench, last relaxed in r²SCAN+rVV10 by our DFT code.", "cubic_cell_side_angstrom": 11.337, "positions_angstrom": {"H": [[6.56, 8.89, 11.32], [7.9, 0.74, 10.84], [5.41, 1.86, 7.84], [6.13, 3.8, 1.76], [8.5, 7.92, 0.47], [3.61, 5.93, 2.45], [7.11, 8.58, 6.39], [5.44, 6.74, 7.26], [2.23, 1.97, 1.29], [11.18, 5.37, 7.59], [6.87, 0.55, 8.95], [0.35, 6.59, 6.2], [10.01, 10.78, 6.6], [4.89, 8.76, 6.71], [4.13, 1.3, 10.12], [1.57, 3.52, 11.3], [8.88, 4.59, 7.44], [8.45, 4.87, 5.48], [2.07, 4.19, 7.82], [0.55, 10.88, 1.64], [5.05, 8.69, 9.14], [0.56, 0.54, 0.01], [6.99, 9.42, 4.34], [5.11, 10.47, 10.53]], "N": [[10.41, 8.08, 9.22], [1.24, 5.6, 9.8], [3.46, 2.58, 6.34], [1.73, 8.53, 5.3], [3.38, 1.81, 3.68], [5.73, 4.66, 2.16], [1.71, 5.76, 3.9], [6.14, 6.33, 11.04], [6.46, 6.17, 4.52], [0.85, 5.72, 1.23], [1.42, 8.08, 10.83], [6.01, 9.15, 4.25], [3.68, 6.75, 9.25], [4.62, 4.45, 8.07], [4.06, 7.96, 0.32], [8.53, 9.93, 8.72], [5.01, 10.03, 1.72], [2.67, 10.39, 0.15], [2.02, 8.26, 2.35], [3.53, 5.16, 0.14], [0.25, 10.47, 9.28], [3.47, 10.3, 3.92], [7.5, 0.07, 6.44], [6.1, 7.43, 2.15], [6.08, 0.44, 3.73], [9.11, 6.36, 3.54], [3.97, 7.43, 4.15], [2.99, 6.2, 6.44], [1.57, 7.95, 8.08], [4.2, 4.53, 4.48]], "Si": [[3.28, 3.36, 7.88], [5.66, 7.54, 3.81], [8.74, 8.18, 8.69], [10.57, 2.34, 0.04], [8.49, 8.02, 6.35], [1.56, 0.22, 6.25], [10.25, 7.62, 3.14], [4.4, 6.51, 10.8], [1.11, 4.06, 4.04], [4.2, 6.09, 7.71], [6.7, 6.04, 1.35], [1.81, 4.97, 11.3], [6.38, 0.93, 5.37], [8.16, 6.22, 4.96], [2.53, 8.71, 0.68], [9.73, 11.27, 3.71], [1.07, 6.77, 2.62], [11.2, 4.88, 8.99], [3.44, 2.43, 2.03], [2.88, 1.44, 9.3], [5.28, 1.71, 0.79], [0.47, 0.43, 2.83], [10.5, 6.04, 0.68], [3.25, 5.97, 4.72], [2.45, 0.37, 4.09], [5.13, 10.37, 3.4], [4.35, 10.96, 0.37], [9.52, 8.76, 1.2], [9.15, 0.66, 6.46], [9.83, 9.22, 4.82], [9.83, 10.96, 9.4], [4.59, 1.28, 6.72], [1.64, 7.26, 6.49], [5.07, 9.56, 7.95], [3.14, 3.14, 4.76], [0.24, 9.04, 8.24], [7.11, 10.75, 8.03], [7.32, 3.01, 5.21], [3.29, 11.06, 7.76], [10.81, 3.71, 5.62], [0.23, 2.0, 6.98], [9.27, 0.44, 0.07], [2.0, 7.12, 9.47], [8.82, 5.36, 2.13], [9.45, 1.84, 8.44], [10.98, 8.05, 10.88], [3.94, 4.69, 1.77], [5.53, 8.57, 0.99], [8.72, 2.98, 2.24], [7.92, 3.45, 7.48], [0.43, 9.59, 5.92], [8.46, 3.34, 11.19], [7.26, 6.33, 9.61], [6.47, 2.55, 10.33], [6.93, 1.11, 2.33], [1.49, 11.22, 10.41], [0.19, 2.61, 9.22], [6.19, 4.26, 8.82], [2.78, 8.69, 3.92], [11.18, 2.68, 2.33], [9.26, 5.23, 10.21], [9.43, 2.09, 4.69], [5.88, 4.6, 4.09], [8.46, 10.74, 1.89]]}}, "density": {"method": "It's an input.", "g_per_cm3": 2.56}, "pressure": {"method": "The static pressure at that density, in r²SCAN+rVV10 by our DFT code.", "known_error": "It was within 1.5 GPa of VASP's in 19 films. It depends on the quench, and isn't a prediction of a deposited film's stress.", "gpa": 2.6}, "thermal_conductivity": {"method": "Calculated by the harmonic theory of Allen and Feldman, in r²SCAN+rVV10 without spin, by our plane-wave PAW DFT code. That relaxed the cell's atoms again at its volume, to 0.003 eV/Å, and found its force constants by perturbation theory, at 500 eV and the k-point (¼, ¼, ¼). They were interpolated to 4×4×4 wavevectors, with the long-ranged forces of the Born charges. A mode's diffusivity sums its couplings to the others by the heat flux, and we gave that sum's delta function a Gaussian's standard deviation of 1.3 meV, which is four spacings of the lower half of the modes. The modes have Bose–Einstein statistics, and the structure is frozen at every temperature. Anharmonicity, the long free paths of sound waves, any electrons' heat and a film's interfaces are left out.", "known_error": "It failed its check, and can read far too low. For 17 films of silicon nitride, silicon and carbon at room temperature, it gave a median 0.7 of the measured value, and 0.4 to 1.0 for eight in ten. It told them apart no better than one constant does. Hydrogenated silicon came out at a third of the measured value, and a bulk diamond-like carbon at under a tenth. Three carbon films read 0.8 to 1.5 at room temperature, and 0.4 to 0.9 at 100 K.", "cautions": ["Some of these results are doubtful; see the notes after them."], "at_300_k_w_per_m_k": 0.814, "along_x_y_and_z_at_300_k_w_per_m_k": [0.781, 0.782, 0.88], "by_temperature_w_per_m_k": {"100 K": 0.4, "150 K": 0.569, "200 K": 0.683, "250 K": 0.76, "300 K": 0.814, "400 K": 0.882, "500 K": 0.919, "600 K": 0.942}, "notes_on_the_results": {"cautions": ["In this cell, halving or doubling the Gaussian changes the value at 100 K by 15%."]}}, "dielectric_response": {"method": "Perturbation theory in r²SCAN+rVV10 by our DFT code, on a shifted 2×2×2 mesh, with the ions' part from the harmonic modes at Γ. One soft mode can dominate that part in a cell.", "known_error": "These weren't checked against measurements, and defect levels in a quenched cell's gap can inflate them. In 16 cells the electronic constant was a median 7% above that of a method in VASP, and the static one 11%.", "electronic_dielectric_constant": 10.7, "static_dielectric_constant": 14.5, "mean_born_charges_e": {"H": -0.49, "N": -3.11, "Si": 1.64}}, "run_times": ["r²SCAN+rVV10 relaxation, perturbation theory with a field and Allen–Feldman sums in our DFT code (118 atoms): 771 s on 16 vCPUs (AMD EPYC)."]}